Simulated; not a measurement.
{"formula": "C4H2Cl2N4O3", "space_group": "P2_1/c", "property": "relaxed structure and formation energy", "method": {"name": "r²SCAN+rVV10", "program": "dft", "known_error": "On molecular and organic crystals with hydrogen in our tests, none with a Hubbard U, it put 14 formation energies 0.1 eV per atom below their measured enthalpies, and made volumes 5% too small, on average. Its competing phases and elements may have used any of our builds. Put on one zero, their energies agreed within 0.13 meV per atom in nine of ten, but about one magnetic run in fifty ended in another state."}, "notes": ["The hull is built from a list of measured and predicted phases of these elements, in the same method. Most of those were relaxed by a learned potential and then loosely by DFT, which in a few left the potential's cell as it was.", "The cohesive energy is relative to free atoms, and not to free molecules.", "An organic compound can lie far above the hull and still keep, since its bonds change only over high barriers.", "The groups are judged by their atoms' distances, and leave out bonds to metals.", "A label such as C1 counts that element's sites, in the structure's order.", "The formation energy is relative to graphite, H₂ molecules, O₂ molecules, N₂ molecules and Cl₂ molecules.", "Our list of phases has no other structure of this formula, so none was compared.", "In a crystal of molecules, the gap in r²SCAN+rVV10 was typically 35 to 45% narrower than by G₀W₀ in our tests."], "values": {"formation_energy_eV_per_atom": -0.016, "energy_above_hull_meV_per_atom": 591, "cohesive_energy_eV_per_atom": 4.41, "band_gap_eV": 3.3, "gap_is_direct": true, "least_direct_gap_eV": 3.3, "density_g_per_cm3": 1.98, "volume_Å3_per_atom": 12.6, "magnetic_order": "none", "covalent_groups_of_non_metals_per_formula_unit": {"C4H2Cl2N4O3": 1}, "dimensions_of_bonding": 0, "is_polar": false, "nearest_neighbours_Å": {"H–O": 0.97, "C–N": 1.27, "O–N": 1.35, "C–Cl": 1.71}, "neighbours": {"C1 and C4": "1 N at 1.27 to 1.28 Å, 1 C at 1.45 to 1.46 Å (N–C–C 115 to 118°) and 1 Cl at 1.71 to 1.72 Å", "C2 and C3": "1 N at 1.30 to 1.31 Å and 2 C at 1.43 to 1.46 Å", "H1": "1 O at 0.98 Å, facing 1 N at 2.03 Å (O–H···N 149°)", "H2": "1 O at 0.97 Å, facing 1 O at 2.34 Å (O–H···O 125°)", "O1 and O3": "1 H at 0.97 to 0.98 Å and 1 N at 1.35 to 1.37 Å", "O2": "2 N at 1.37 Å (111° apart)", "N1, N2, N3 and N4": "1 C at 1.27 to 1.31 Å and 1 O at 1.35 to 1.37 Å (C–N–O 106 to 116°)", "Cl1 and Cl2": "1 C at 1.71 to 1.72 Å"}, "lowest_mixture_of_other_formulas": [{"formula": "CO2", "space_group": "Pa-3", "share_of_atoms": 0.3, "formation_energy_eV_per_atom": -1.384, "structure_is_from": "the Materials Project"}, {"formula": "N2", "space_group": "P4_2/mnm", "share_of_atoms": 0.233, "formation_energy_eV_per_atom": -0.047, "structure_is_from": "the Materials Project"}, {"formula": "NH4Cl", "space_group": "P-43m", "share_of_atoms": 0.2, "formation_energy_eV_per_atom": -0.706, "structure_is_from": "the Materials Project"}, {"formula": "C2Cl6", "space_group": "Pnma", "share_of_atoms": 0.133, "formation_energy_eV_per_atom": -0.301, "structure_is_from": "the Materials Project"}, {"formula": "C", "share_of_atoms": 0.133}], "energy_above_that_mixture_meV_per_atom": 591}, "measured": ["The calculation began from the structure of COD 7054478 (doi:10.1039/C4NJ01351D).", "Measured: volume 13.05 Å³/atom (100 K, diffraction)."], "structure": {"cell": {"a": 8.023, "b": 11.23, "c": 10.717, "beta": 128.44}, "sites": [["C", "4e", 0.0536, 0.223, 0.0447], ["C", "4e", 0.076, 0.6733, 0.9895], ["C", "4e", 0.2419, 0.6252, 0.1431], ["C", "4e", 0.3288, 0.6667, 0.3025], ["H", "4e", 0.1385, 0.0756, 0.857], ["H", "4e", 0.3944, 0.5733, 0.5911], ["O", "4e", 0.1693, 0.0906, 0.9597], ["O", "4e", 0.199, 0.5148, 0.9634], ["O", "4e", 0.408, 0.6392, 0.5393], ["N", "4e", 0.0468, 0.1858, 0.929], ["N", "4e", 0.0519, 0.604, 0.8813], ["N", "4e", 0.3201, 0.5958, 0.3909], ["N", "4e", 0.3148, 0.5292, 0.1241], ["Cl", "4e", 0.2026, 0.1619, 0.2318], ["Cl", "4e", 0.4438, 0.6943, 0.8574]], "relaxed_in": "r²SCAN+rVV10", "before_relaxation": {"source": "a measured one from the Crystallography Open Database", "space_group": "P2_1/c", "cell": {"a": 8.268, "b": 11.219, "c": 10.835, "beta": 128.82}, "sites": [["C", "4e", 0.051, 0.2254, 0.0401], ["C", "4e", 0.0798, 0.6718, 0.9958], ["C", "4e", 0.246, 0.6252, 0.1497], ["C", "4e", 0.33, 0.6681, 0.3084], ["H", "4e", 0.147, 0.083, 0.884], ["H", "4e", 0.397, 0.588, 0.584], ["O", "4e", 0.1713, 0.0919, 0.964], ["O", "4e", 0.2057, 0.5146, 0.9717], ["O", "4e", 0.405, 0.6431, 0.5424], ["N", "4e", 0.0453, 0.188, 0.9266], ["N", "4e", 0.0564, 0.6027, 0.8884], ["N", "4e", 0.3195, 0.5965, 0.3942], ["N", "4e", 0.3212, 0.5307, 0.1335], ["Cl", "4e", 0.198, 0.1661, 0.2272], ["Cl", "4e", 0.4408, 0.6928, 0.8631]]}}, "notes_on_the_results": {"notes": ["DFT reaches this structure both by itself and after a learned potential has taken the relaxation's first steps. No distortion of lower symmetry was looked for, except any that an order of spins or orbitals brings, so the crystal may be unstable against one.", "The strongest bonds, judged by their lengths, form separate C₄H₂O₃N₄Cl₂ groups, and the shortest contact between those is H–N at 2.03 Å. Between atoms other than H it is O–N at 2.74 Å.", "The relaxed crystal is itself among the listed phases, and the Materials Project or the COD lists a sample in its space group.", "No moments survive from a start with parallel spins.", "The band gap is direct, at Γ. The conduction bands are as low at a point near k = (0.27, 0, −0.25), to within 0.01 eV. Here k is in the reciprocal axes of the conventional cell."]}, "run_times": {"relaxation_and_ground_state": ["The learned potential PET-MAD, first guess at the structure, which DFT may not use (60 atoms): 32 s on 4 vCPUs (AMD EPYC).", "r²SCAN+rVV10 single point, 2 runs (60 atoms, 12 k-points, spin-polarised): 11 to 30 s each on 16 vCPUs.", "r²SCAN+rVV10 relaxation, 5 runs (60 atoms): from 15 s (12 k-points, 2 steps) to 60 s (12 k-points, 16 steps) on 16 vCPUs, summing to 2.5 min.", "r²SCAN+rVV10 single point with band energies, 2 runs (60 atoms, 12 k-points): 36 s (bands at 26 k-points) and 51 s (bands at 68 k-points) on 16 vCPUs (Intel Xeon).", "Together these used 75 vCPU-minutes."]}}